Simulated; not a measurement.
{"formula": "Ba2SeS", "space_group": "R-3m", "property": "point defect", "of": {"defect": "Cl on S's site"}, "method": {"name": "r²SCAN+rVV10 supercell at one k-point, searched from several starting structures in PBEsol, relaxed in VASP, given its energies by single points in our DFT code, corrected for its size, and set against HSE06's band edges", "program": "VASP 6.6.1 for the supercells' structures, with our DFT code for their energies, our DFT code for the band edges and the permittivity, and pydefect 0.10.1 for the correction", "known_error": "Twenty donors' levels were 0.15 eV from measured ones on average, but the seven deeper than 0.1 eV were 0.4 off and the worst 1.4; formation energies were 0.5 eV off for Schottky and Frenkel pairs, nearly all in halides, and a like calculation of neutral oxygen vacancies was 0.8 eV off. All those tests but the oxygen vacancies' had VASP's energies for the supercells, and not our DFT code's. The cells weren't relaxed again in our DFT code, which would usually change the energies only slightly."}, "notes": ["Charges from +1 to −1 were calculated, in a supercell of 48 atoms whose images lie 12.2 Å apart. There, at one mean-value k-point, away from Γ, VASP relaxed nine defect structures with PBEsol, and then, with r²SCAN+rVV10, the best at each charge that the defect held. A relaxation stops, often at its first step in the second functional, once it is predicted to gain under 4 meV more in the first or 8 meV in the second, and that gain is counted. One that runs out of steps may have up to 50 meV left. The size correction (after Kumagai and Oba) uses a static permittivity of 12.3 to 12.4 by axis.", "The remaining notes are on the crystal's structure and ground state.", "The gap in r²SCAN+rVV10 is typically 20 to 30% too narrow, by our tests."], "caution": "Some of these results are doubtful; see the notes after them.", "values": {"host_band_gap_eV": 2.9, "stable_charges": [1, 0], "further_charges_may_be_stable": true, "transition_levels": [{"charges": "+1/0", "above_valence_band_eV": 2.87, "below_conduction_band_eV": 0.04, "kind": "shallow donor"}], "formation_energy_with_fermi_level_at_valence_band_top_eV": {"+1": -2.77, "0": 0.1}, "formation_energy_with_fermi_level_in_mid_gap_eV": -1.32, "growth_for_these_energies": {"favours_the_defect": "most", "chemical_potentials_from_elements_at_0_K_eV": {"Cl": -4.31, "S": -4.43}, "in_equilibrium_with": ["solid BaS from the Materials Project", "solid Ba₆S₅Cl from Alexandria"]}}, "structure": {"cell": {"a": 4.595, "c": 22.526}, "sites": [["Ba", "6c", 0, 0, 0.2473], ["Se", "3a", 0, 0, 0], ["S", "3b", 0, 0, 0.5]], "relaxed_in": "r²SCAN+rVV10", "starting_structure": "a calculated one from the Alexandria database"}, "ground_state": {"method": "r²SCAN+rVV10", "program": "our DFT code", "energy_above_hull_meV_per_atom": 4, "magnetic_order": "none"}, "notes_on_the_results": {"notes": ["Aligned by the mean electrostatic potential, HSE06's valence-band top lies 0.35 eV below r²SCAN+rVV10's, and its conduction-band bottom 0.28 eV above r²SCAN+rVV10's, whose gap is 2.27 eV with the supercell's settings. Unless it is said below, a deep level stays put while those edges move, so its depth changes by that edge's shift.", "The formation energies and levels are from single points in our DFT code with r²SCAN+rVV10, at the same k-point, on the structures that VASP relaxed: the perfect cell's and the defect's at a charge of +1. The elements' energies are our DFT code's too, as the chemical potentials are. The structures, the spins, the orbitals that decide which states count and the band masses are VASP's. So are r²SCAN's own gap and band edges above.", "The level (+1/0) is shallow: no deeper state of its electron was found by a search that began in PBEsol, and a hydrogen-like model with a calculated band mass of 0.41 free-electron masses binds it by roughly 0.036 eV.", "At a charge of +1, it has 6 Ba at 3.33 Å, where S had 6 Ba at 3.21 Å.", "These energies put the crystal 4 meV per atom above its competing phases of other formulas, which is within the functional's error, so it is taken as level with them, which narrows the chemical potentials' range or fixes them.", "At a charge of −1 the extra electrons spread widely from each of the search's usual starting structures that settled in PBEsol, whose conduction band lies too low. So three distorted starting structures were relaxed again at a k-point where that band lies 0.28 eV higher. None gave a settled structure with those electrons localised in the gap. A DX centre isn't ruled out.", "Cl₂ is taken as no richer than at 1000 K and 1 bar, and all else is at 0 K. With the Fermi level less than 2.77 eV above the valence-band top its energy is below zero, so it would form until it had pushed the Fermi level back.", "Only the nearest neighbours are listed, so longer bonds may be left out. HSE06 often makes so wide a gap too narrow, by a few tenths of an eV or, in the widest, by over 2 eV, so levels may lie further from one edge or both than is given, and one just inside the true gap may be missed. The edges' error also passes into the formation energies of charged states, and of those with a shallow or localised carrier."]}, "run_times": {"this_property": ["Our DFT code, r²SCAN single point, 2 runs (4 atoms): 4 s (64 k-points) and 5 s (256 k-points) on 4 vCPUs (AMD EPYC).", "Our DFT code, r²SCAN single point with band energies, 2 runs (4 atoms, 64 k-points): 5 s (bands at 9 k-points) and 6 s (bands at 48 k-points) on 4 vCPUs (AMD EPYC).", "Our DFT code, HSE06 single point (4 atoms, 64 k-points): 10 s on 16 vCPUs (Intel Xeon).", "Our DFT code, r²SCAN single point with band energies (4 atoms, 196 k-points, bands at 4 k-points): 10 s on 4 vCPUs (Intel Xeon).", "Our DFT code, r²SCAN DFPT Γ-point phonons, permittivity and Born charges with their ground state (4 atoms, 108 k-points, further k-points of its own for the field's response): 57 s on 4 vCPUs (Intel Xeon).", "pydefect, finite-size charge corrections, 8 runs: 2 s each on 4 vCPUs (AMD EPYC), summing to 16 s.", "Our DFT code, r²SCAN+rVV10 single point, 2 runs (48 atoms, 1 k-point): 20 s and 52 s (charged cell) on 4 vCPUs (Intel Xeon).", "Our DFT code, r²SCAN+rVV10 single point with band energies (4 atoms, 196 k-points, bands at 4 k-points): 11 s on 4 vCPUs (Intel Xeon).", "Its runs, timed or not, include those on the perfect crystal, and any on an element, but not those behind its hull of competing phases."]}}